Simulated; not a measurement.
{"film": "amorphous In–Ga–Zn oxide (In:Ga:Zn = 3:1:2)", "defect": "one F in place of an O", "series": "F atoms in place of O in amorphous In–Ga–Zn oxide (In:Ga:Zn = 3:1:2), from site to site", "method": "Plane-wave PAW DFT in our DFT code, at the one k-point (¼, ¼, ¼) and at the film's own fixed lattice. r²SCAN found the structures, with the middle of a smooth cutoff at 330 eV in the searches and then at 540 eV. HSE06, DD-PBE0 and HISS are single points at those structures, at 510 eV. DD-PBE0 has 1/ε∞ = 0.26 of exact exchange, by the film's calculated ε∞, and HISS is a double range-separated hybrid. An even number of electrons was relaxed without spin, and then tested for a lower magnetic state in r²SCAN, but not in the hybrids. \"HSE06, relaxed\" is no single point, but has each structure converged again in HSE06. At each charge DFT relaxed starting structures about the site. Where a first round of those gave a form of the wanted sort, with an even number of electrons, a learned potential proposed more. The lowest form of that sort was taken, which needn't be the lowest in the cell. Where hops were searched, it then settled, step by step, into any lower minimum that it reaches with its charge kept, either over less than 0.2 eV or, if that minimum is no hop away, by a way no higher than its lowest hop. The film wasn't annealed about it. At +1 it's the ion F⁻ at the chosen O's site, or within 2.5 Å of it. At −1, r²SCAN searched for a form that traps two further electrons on metals, of which one lies within 4.2 Å of that site or of the ion. Where there is none, or the level (+1/−1) lies over the conduction edge, it's a shallow donor as far as this search shows, and any such trap is at most metastable. Its starts had the ion at or beside its site, so that form and level are for an ion that has had no time to diffuse away. Parting into a neutral vacancy and a distant ion is often lower, and is estimated apart, where both were calculated. That adds the vacancy's formation energy to that of the added ion that is its cell's lowest in r²SCAN, with no interaction or barrier. Charge 0 wasn't searched, since all three traps of one electron that we tested gave it to the band in a larger cell. A formation energy has the Fermi level at the same method's conduction edge, counts F from ½F₂ and O from ½O₂ at rest, and has Kumagai and Oba's correction for a charge's images. A level (q/q′) is the Fermi level at which those charges' lowest forms tie. Unless they say otherwise, levels are counted from the same method's conduction edge in the perfect cell, with its atoms at rest, so a positive one is in the band. The valence edge is that cell's highest filled level, and a level under it means that the holes would rather be in the band. Two charges' forms may lie at different places, and what is calculated from both then includes the energy of that move. The edges are from a 2×2×2 mesh through Γ. Electrons that spread over more than a quarter of the atoms are the band's, and give no value. Atoms' charges and spins, lengths and harmonic wavenumbers are r²SCAN's, the last with all but the defect's own atoms held. A free energy adds the ideal gases, those atoms' modes and an O₂'s spin states, less the chosen O's three modes for each O of the film that those atoms include or replace, and no other change in the film's vibrations or edges. To see whether the glass itself had relaxed, each of r²SCAN's forms was undone and relaxed, which can miss a gain. A form one hop away wasn't, and may include one. It's the end of a hop that was recorded, and others may end lower. In, Ga and Zn count as bonded to O, F or N within 2.65, 2.35 and 2.5 Å, and to Cl within 0.35 more. Two anions are bonded within 2.1 Å, or 2.3 with Cl. A metal's count of O leaves out an added O₂. Its bond to O is broken or made if it passes that length by 0.15 Å on both sides. Coordinates are in Å from the middle of the defect's anions, or from the O that has most of a lone hole, as are a form's distances to the chosen site and to other forms. The film's change leaves out any atom that is added or taken out, with its bonds.", "film's_making": "The film is modelled by 7 cubic, periodic and stoichiometric cells of 168 atoms, with no surface and no hydrogen of their own. A learned potential cooled each from a melt, at 10 K/ps from 1,900 to 700 K, at no pressure. 1 more of this film's cells was dropped for beginning to crystallise. r²SCAN relaxed the cells to zero pressure, though a cube keeps a shear stress of about 1 GPa, and aged them: it put a vacancy (neutral, and +2) or a proton at each O, or a hydride beside each metal atom, relaxed, undid that and relaxed again, and kept any form that was over 0.04 eV lower with no O–O or metal–metal bond. A wider search can still find lower ones. A sputtered or ALD film isn't made so, and its structure may differ.", "known_errors": "At 30 sites of ten such defects in three compositions, r²SCAN's search was repeated with up to twice the starts and other random shakes. Of their 55 forms, 51 kept their energy within 0.05 eV. The other four differed by 0.3 to 0.5 eV (20 to 35% of r²SCAN's mean gap), two each way, so a search can miss a lower form. The two that fell were among the five traps beside F or Cl, so the level (+1/−1) may well be too high, there by 0.15 eV. In cells four times as large, relaxed again in r²SCAN at the lower cutoff and with no new search, 55 formation energies moved by 0.13 eV, and 39 levels by 0.12 (root mean squares; both about 9% of that gap). Those of charged added O, of two holes and of two trapped electrons moved by up to 0.5. At the same structures, 16 r²SCAN levels differed in VASP by 0.04 eV, and 47 formation energies by 0.08 (root mean squares; 3 and 6% of that gap). From each method's conduction edge, 27 two-electron levels of added O, and of N, F or Cl in an O's place, lay on average 0.60 eV higher in r²SCAN than in the RPA with G₀W₀'s edge, and 0.42 higher in HSE06 (20 and 14% of G₀W₀'s gap). DD-PBE0's and HISS's differed from the RPA's by 2 and 4% of it (root mean squares).", "lab_check": "No energy or level of this defect in an amorphous film was compared with a measurement, so those and their trends with composition are unchecked. In crystals, the enthalpies of making ZnF₂ and GaF₃ from their metals' oxides and F₂, with O₂ given off, were compared with measured ones, at 298 K and with r²SCAN's harmonic modes. HSE06's were 2.5% off (0.05 eV for each F; a root mean square), within our bar of 0.2 eV, r²SCAN's and DD-PBE0's 3%, and HISS's 6%. In crystalline In₂O₃ and ZnO, r²SCAN's search found no form that traps further electrons. That agrees with measured films of In₂O₃ and (Mg,Zn)O, in which F is a shallow donor, though most of their F gives no carrier. HSE06's gap of amorphous InGaZnO₄ is 21% under measured ones, and DD-PBE0's and HISS's are 8 to 9% over.", "cell": {"atoms": "In36 Ga12 Zn24 O96", "side_Å": 12.97, "film's_density_g/cm³": 6.19}, "site": "cell 1, site 154 (InGaZn2), an O that was chosen at random, apart from its cell's others", "that_O_in_the_perfect_film": {"its_metals_(and_how_many_O_each_has)": "Zn at 1.94 Å (4 O), Ga at 1.95 Å (5 O), Zn at 2.06 Å (4 O), In at 2.24 Å (5 O)", "Bader_charge_e": -1.27, "electron's_potential_energy_over_the_mean_at_O_eV": -0.7, "atoms_within_3.5_Å_of_it_xyz": "O 0.00 0.00 0.00; Zn -1.19 1.48 -0.42; Ga 1.39 0.31 1.33; Zn -1.53 -1.15 0.76; In 0.78 -0.52 -2.03; O 2.26 -1.44 0.61; O 0.08 1.44 2.50; O 2.38 1.73 0.51; O 0.73 -2.61 -1.40; O -1.63 1.29 -2.25; O 1.48 1.58 -2.24; O -0.73 -2.80 1.24; O -2.63 -1.52 -0.89; Zn 1.03 -3.02 0.52; O -0.61 3.33 -0.14; O -2.62 -0.26 2.17"}, "cell's_gap_eV": {"r²SCAN": 0.98, "HSE06": 2.08, "DD-PBE0": 2.86, "HISS": 2.97, "HSE06, relaxed": 2.13}, "calculated_static_permittivity_in_the_correction": 13.9, "charges": [{"charge": "+1", "starting_structures": "35", "it_is": "a fluoride ion", "its_anions": [{"atom": "F", "its_metals_(and_how_many_O_each_has)": "Ga at 2.00 Å (4 O), Zn at 2.00 Å (3 O), Zn at 2.10 Å (3 O)", "Bader_charge_e": -0.79}], "from_the_chosen_site_Å": 0.66, "film's_change": {"furthest_move": "In by 1.71 Å", "move_over_0.5_Å": "3 In, 4 Zn and 12 O", "bonds_broken": "9 In–O and 4 Zn–O", "bonds_made": "9 In–O and 6 Zn–O"}, "atoms_within_3.5_Å_xyz": "F 0.00 0.00 0.00; Ga 1.61 0.25 1.16; Zn -0.04 1.28 -1.54; Zn -1.23 -1.55 0.69; O 2.35 -1.19 0.14; O 0.44 1.32 2.31; O 2.51 1.65 0.27; O -2.17 -1.90 -0.99; O -0.31 2.99 -0.56; O -2.23 -0.55 2.04; O -1.57 1.13 -2.59; O -0.21 -3.10 0.93; O 1.70 1.50 -2.44; Zn 0.06 3.16 1.48", "its_own_atoms'_wavenumbers_cm⁻¹": [360, 333, 205], "formation_energy_eV": {"r²SCAN": -1.62, "HSE06": -1.42, "DD-PBE0": -1.09, "HISS": -1.1, "HSE06, relaxed": -1.39}, "of_which_the_images'_correction_in_r²SCAN_eV": -0.03, "to_add_for_a_free_energy_eV": {"against": "1 bar of F₂ and 0.2 bar of O₂"}}, {"charge": "−1", "starting_structures": "40, of which 30 shared their charge with a band, or had no bond to hold it", "it_is": "a fluoride ion, with two electrons trapped near it", "its_anions": [{"atom": "F", "its_metals_(and_how_many_O_each_has)": "Zn at 1.96 Å (3 O), Zn at 2.07 Å (3 O), Ga at 2.10 Å (4 O)", "Bader_charge_e": -0.8}], "trapped_electrons": {"of_the_highest_filled_level": "In with 5 O has 20% (and gains 0.63 e), In with 4 O has 14% (and gains 0.44 e)", "closest_of_those_metals": "In–In at 2.73 Å, against 3.34 in the perfect film"}, "from_the_chosen_site_Å": 0.56, "film's_change": {"furthest_move": "In by 3.92 Å", "move_over_0.5_Å": "4 In, 5 Zn and 15 O", "bonds_broken": "15 In–O and 5 Zn–O", "bonds_made": "13 In–O and 7 Zn–O"}, "atoms_within_3.5_Å_xyz": "F 0.00 0.00 0.00; Zn -1.17 1.29 -0.89; Zn -1.23 -1.59 0.51; Ga 1.62 0.45 1.26; O 2.39 -1.03 0.39; O 0.31 1.40 2.22; O -2.29 -1.50 -1.07; O -2.19 -0.49 2.03; O 2.57 1.79 0.29; O -1.19 0.93 -2.76; O -0.40 3.09 -0.51; In 0.84 0.11 -3.05; O -0.21 -2.99 1.11; In 2.57 -1.49 -1.68; O -2.98 1.78 -0.34", "its_own_atoms'_wavenumbers_cm⁻¹": [381, 297, 213], "trapped_electrons'_Kohn–Sham_level_from_the_conduction_edge_eV": {"r²SCAN": 0.22, "HSE06": -0.26, "DD-PBE0": -0.96, "HISS": -0.68, "HSE06, relaxed": -0.48}, "formation_energy_eV": {"r²SCAN": 2.42, "HSE06": 2.28, "DD-PBE0": 1.96, "HISS": 2.14, "HSE06, relaxed": 2.21}, "of_which_the_images'_correction_in_r²SCAN_eV": 0.21, "to_add_for_a_free_energy_eV": {"against": "1 bar of F₂ and 0.2 bar of O₂"}}], "between_the_charges'_forms_in_r²SCAN_Å": {"+1 and −1": 0.2}, "levels_from_the_conduction_edge_eV": {"(+1/−1)": {"r²SCAN": 2.02, "HSE06": 1.85, "DD-PBE0": 1.52, "HISS": 1.62, "HSE06, relaxed": 1.8}}, "stablest_of_these_charges_at_the_conduction_edge,_before_any_hop": {"r²SCAN": "+1", "HSE06": "+1", "DD-PBE0": "+1", "HISS": "+1", "HSE06, relaxed": "+1"}, "those_methods_agree_on_it": true, "notes": ["At charge +1, this is the form into which it settled while its hops were searched, 0.74 eV under the first search's lowest in r²SCAN. ", "At charge +1, the film doesn't go back once the defect is undone, but in r²SCAN stays 0.07 eV over where it began.", "At charge −1, in r²SCAN and HSE06, the highest filled level lies over the conduction edge or within 0.3 eV of it, so in a larger cell the band may take its electrons.", "At charge −1, the film doesn't go back once the defect is undone, but in r²SCAN stays 1.85 eV over where it began.", "In r²SCAN, HSE06, DD-PBE0, HISS and relaxed HSE06 it's a shallow donor here, unless the ion can leave its site behind, and this form at −1 is at most metastable."], "note_on_the_runs": "A run of rough relaxations has up to four, with the time of all and the steps of the longest.", "run_times": ["rough r²SCAN relaxations of a search, in our DFT code, 44 runs (168 atoms): 116 to 2,913 s each on 4 vCPUs (AMD EPYC, AMD EPYC 9755, Intel Xeon).", "relaxations with a learned potential, and not DFT (168 atoms): 7 s on one shared H100.", "r²SCAN relaxation and single point, in our DFT code, 6 runs (168 atoms): 254 to 365 s each on 8 vCPUs (AMD EPYC 9755, Intel Xeon, Intel Xeon 6975P-C).", "single points in HSE06, DD-PBE0, HISS, with the search for lower states, in our DFT code, 3 runs (168 atoms): 41 to 83 s each on one H100.", "HSE06 relaxation and single point, in our DFT code, 3 runs (168 atoms): 23 to 28 s each on one H100.", "r²SCAN force constants by finite differences, in our DFT code, 4 runs (168 atoms): 280 to 533 s each on 8 vCPUs (AMD EPYC, AMD EPYC 9755, Intel Xeon).", "the molecule F₂ in each method, with its modes, in our DFT code (2 atoms): 148 s on 8 vCPUs (AMD EPYC).", "the molecule O₂ in each method, in our DFT code (2 atoms): 46 s on one H200.", "rough r²SCAN relaxations of a search, in our DFT code (168 atoms): 13 s on one H200.", "r²SCAN relaxation and single point, in our DFT code (168 atoms): 13 s on one H200.", "single points in HSE06, DD-PBE0, HISS, with the search for lower states, in our DFT code (168 atoms): 37 s on one H200.", "HSE06 relaxation and single point, in our DFT code (168 atoms): 23 s on one H200.", "single points in r²SCAN, HSE06, DD-PBE0, HISS, with the search for lower states, in our DFT code (168 atoms): 118 s on one H200.", "single points in HSE06, with the search for lower states, in our DFT code (168 atoms): 37 s on one H200."]}